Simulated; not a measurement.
{"material": "amorphous B₄₅Zn₂₂Al₁₇Ca₁₆ oxide", "nominal_atomic_percent": {"Al": 7.36, "B": 19.48, "Ca": 6.93, "O": 56.71, "Zn": 9.52}, "how_its_cells_were_made": "The learned potential PET-MAD-S 1.6 cooled 6 melts of about 100 atoms (starting temperature 2600 to 3400 K) at 71 to 94 K/ps, with its pressure corrected to DFT's, to 45% of their starting temperature, and then to 300 K in a few ps. VASP, in r²SCAN+rVV10 without spin, then relaxed each glass's atoms and volume at 0 K. Springs kept the hot anions from pairing. So fast a quench leaves more disorder than a real glass has, and the composition may really crystallise or unmix.", "cell": "Number 3 of 6. One cell's values scatter about the glass's.", "atoms_in_the_cell": {"Al": 8, "B": 20, "Ca": 7, "O": 58, "Zn": 9}, "structure": {"method": "A learned potential's quench, last relaxed in r²SCAN+rVV10 by our DFT code.", "cubic_cell_side_angstrom": 10.412, "positions_angstrom": {"Al": [[1.08, 7.58, 1.82], [0.92, 4.78, 7.29], [5.06, 7.87, 6.12], [0.42, 0.7, 4.28], [6.98, 9.88, 0.77], [8.7, 9.09, 3.12], [6.54, 2.15, 10.22], [8.13, 5.84, 2.36]], "B": [[0.48, 5.16, 2.55], [8.8, 1.08, 9.63], [9.09, 5.67, 8.83], [0.51, 2.68, 6.34], [1.45, 2.86, 2.53], [4.48, 3.79, 3.49], [6.56, 7.87, 3.64], [4.92, 1.33, 4.45], [6.14, 0.1, 3.39], [9.48, 3.38, 9.99], [6.07, 4.38, 1.59], [9.7, 9.55, 0.58], [0.37, 8.41, 4.47], [4.84, 0.21, 6.82], [1.44, 3.09, 9.18], [8.0, 4.08, 4.77], [5.3, 3.76, 8.48], [7.07, 9.5, 6.95], [4.15, 0.62, 9.4], [5.42, 7.62, 1.3]], "Ca": [[8.03, 2.14, 2.87], [3.15, 5.03, 0.62], [8.33, 7.08, 6.36], [7.68, 2.28, 6.81], [3.5, 1.08, 1.84], [6.0, 6.74, 9.15], [2.09, 8.33, 6.47]], "O": [[8.57, 9.39, 1.34], [7.45, 4.72, 5.87], [0.46, 3.82, 2.82], [4.87, 4.5, 2.33], [2.03, 5.93, 6.56], [0.02, 7.55, 5.42], [1.93, 4.32, 8.78], [4.77, 4.64, 9.38], [1.4, 1.63, 3.16], [1.95, 1.96, 8.69], [2.43, 3.11, 1.64], [7.87, 7.4, 3.12], [6.28, 7.32, 4.91], [1.81, 6.84, 0.19], [1.14, 9.54, 4.76], [4.4, 1.24, 5.76], [8.93, 4.55, 9.62], [8.59, 2.89, 4.87], [6.47, 8.32, 7.31], [6.47, 3.13, 1.26], [6.41, 0.48, 2.02], [1.59, 5.98, 2.83], [6.43, 3.03, 8.71], [6.36, 1.24, 4.29], [4.26, 0.83, 8.05], [8.61, 2.38, 10.41], [6.23, 8.38, 0.47], [5.44, 7.7, 2.67], [10.07, 3.52, 7.03], [9.08, 1.27, 8.3], [0.8, 9.16, 8.14], [4.89, 6.41, 7.12], [7.41, 0.54, 9.89], [9.85, 5.8, 1.93], [9.3, 0.29, 3.57], [4.44, 6.96, 0.62], [2.46, 8.76, 2.07], [6.78, 5.52, 1.25], [10.35, 8.27, 3.14], [8.09, 6.51, 8.63], [6.31, 0.25, 6.89], [3.59, 7.52, 4.97], [10.3, 5.99, 8.19], [4.89, 1.32, 10.3], [0.38, 3.06, 10.08], [0.26, 1.38, 5.94], [8.37, 9.43, 6.52], [6.94, 9.33, 3.73], [0.17, 8.56, 0.53], [4.23, 9.37, 6.56], [7.81, 4.56, 3.48], [4.7, 3.68, 7.22], [1.74, 3.28, 6.16], [4.66, 10.41, 3.62], [4.42, 2.43, 3.56], [4.15, 4.57, 4.57], [3.18, 10.17, 9.96], [9.9, 0.27, 10.26]], "Zn": [[9.89, 10.32, 7.21], [5.59, 5.16, 5.73], [2.66, 5.86, 4.65], [0.63, 7.53, 9.22], [3.49, 5.24, 7.69], [3.69, 8.66, 3.5], [3.12, 8.36, 0.27], [1.32, 0.24, 9.25], [3.25, 2.34, 6.92]]}}, "density": {"method": "The volume that VASP's r²SCAN+rVV10 gave after the learned potential's quench.", "known_error": "It was 4% from the measured density (root mean square) in 45 oxide glasses and dense films.", "g_per_cm3": 3.28}, "thermal_conductivity": {"method": "Calculated by the harmonic theory of Allen and Feldman, in r²SCAN+rVV10 without spin, by our plane-wave PAW DFT code. That relaxed the cell's atoms again at its volume, to 0.003 eV/Å, and found its force constants by perturbation theory, at 500 eV and Γ. They were interpolated to 4×4×4 wavevectors, with the long-ranged forces of the Born charges. A mode's diffusivity sums its couplings to the others by the heat flux, and we gave that sum's delta function a Gaussian's standard deviation of 1.5 meV, which is four spacings of the lower half of the modes. The modes have Bose–Einstein statistics, and the structure is frozen at every temperature. Anharmonicity, the long free paths of sound waves, any electrons' heat and a film's interfaces are left out.", "known_error": "It usually reads low, and it failed its check on films. For about 55 bulk oxide glasses at room temperature, it gave a median 0.8 of the measured value, and 0.65 to 1.1 for eight in ten. About a quarter of those were measured as diffusivities, which we multiplied by our own heat capacities. For 19 oxide and nitride films the median was 0.8 too, but that range was 0.5 to 1.6, and it predicted the changes between one laboratory's films no better than assuming none. In–Zn and In–Ga–Zn oxides read 0.45 to 0.75, and no oxide of Hf or Zr could be checked. Other temperatures are nearly unchecked, and the cold values can be much lower still, as Si₃N₄'s was at 100 K.", "at_300_k_w_per_m_k": 0.754, "along_x_y_and_z_at_300_k_w_per_m_k": [0.722, 0.842, 0.699], "by_temperature_w_per_m_k": {"100 K": 0.42, "150 K": 0.557, "200 K": 0.647, "250 K": 0.709, "300 K": 0.754, "400 K": 0.816, "500 K": 0.856, "600 K": 0.883}}, "dielectric_response": {"method": "Perturbation theory in r²SCAN+rVV10 by our DFT code, on a shifted 2×2×2 mesh, with the ions' part from the harmonic modes at Γ. One soft mode can dominate that part in a cell.", "known_error": "These weren't themselves checked against measurements. In 356 oxide cells both constants were a median 2% above those of a method in VASP, whose static constant erred by about 25% against measured oxides. That one was 1.6 to 1.8 times too high for five of nine films with much La or Zr, and only 0.4 to 0.6 of the four highest measured constants, those of Nb₂O₅, SrTa₂O₆, LaLuO₃ and a bismuth borate.", "electronic_dielectric_constant": 2.86, "static_dielectric_constant": 8.64, "mean_born_charges_e": {"Al": 2.82, "B": 2.23, "Ca": 2.4, "O": -1.76, "Zn": 2.02}}, "run_times": ["r²SCAN+rVV10 relaxation, perturbation theory with a field and Allen–Feldman sums in our DFT code (102 atoms): 391 s on 16 vCPUs (AMD EPYC)."]}